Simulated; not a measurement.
{"material": "amorphous Si₁O₁.₇₁N₀.₁₉ on In₂AsP", "family": "amorphous insulators on silicon, germanium and other cubic channels", "design": {"channel": "In2AsP", "host": "Si", "guest": null, "share": 0.5, "nitrogen": 0.1}, "what": "one periodic stack of amorphous Si₁O₁.₇₁N₀.₁₉ and In₂AsP(001), with two interfaces", "formula": "In48As20N12O110P20Si58", "method": "A stack is periodic, with two abrupt interfaces on In₂AsP(001), and has no native oxide, interlayer, hydrogen or fixed charge. Both of the channel's faces end in In. The insulator has just enough extra anions to take the electrons of the faces' cut bonds. The channel is an unstrained, ordered cell of eight atoms, and not a random alloy. The insulator was melted and quenched between the faces by the learned potential PET-MAD, with every mass set to 25 u, under restraints that keep the channel whole, its back bonds free of anions, the anions apart and the film unpolarised. Then r²SCAN relaxed it for up to about eight steps at one k-point, with the channel's inner planes held, and lined up the two sides by the potentials at their atoms. The insulator's edges are medians over 6 cells of the glass alone, which PET-MAD quenched and r²SCAN relaxed. They are from PBE0 with 1/ε∞ of exact exchange, in one snapshot of PET-MAD's zero-point and 300 K vibrations. The channel's edges are HSE06's at r²SCAN's lattice, with the valence edge raised as spin–orbit coupling raises r²SCAN's. The code is our DFT code, but for the channel's lattice and spin–orbit shift and the glass's ε∞, which are VASP's.", "check_against_measurements": {"summary": "This method failed its check, against internal photoemission from one group on 12 channels and photoemission from seven groups on silicon. Between channels, a change in the insulator's conduction edge over the channel's valence edge was 0.68 eV off (root mean square), where 0.5 was allowed and predicting no change gives 0.70. A change of insulator was 0.69 eV off for electrons, against 0.64, and 0.87 for holes, against 0.92. Without silica, both were about twice as far off as predicting no change. Against internal photoemission, the conduction edges of insulators other than silica lay 0.5 eV too low on silicon, on average, and 0.5 eV too high on germanium. Barriers for holes were 0.7 eV too high on average, and Al₂O₃'s and HfO₂'s on silicon 0.9 to 2.3 eV too high. Nine of the alloy channels weren't compared, SiGe among them. The channel's gap, which the barrier for electrons subtracts, is unchecked, as are the density, the permittivity and the bonds.", "properties": {}}, "caveats": ["The potential feels no long-range field, and it sets where the ions near the interface end up, and so the interface's dipole. Melting eight pairs again in r²SCAN moved their mean barriers by up to 0.7 eV, and the standard errors leave that out.", "A stack has a gap if r²SCAN gives it over 0.3 eV at its one k-point. The others are averaged in, and the mean is unsound if they are the majority.", "By our own rule, a cell is partly crystallised if its cations' strongest Bragg peak is over half a perfect crystal's. Glassy ones have 0.15 to 0.4 of it, and some lie between.", "The hybrid's gaps of these glasses can miss those of real films by about 2 eV either way. Silica's is 9.9 eV against a measured 8.9 (Afanas'ev and Stesmans, 2000)."], "this_stack": {"electron_barrier_ev": 4.864, "hole_barrier_ev": 2.939, "r2scan_gap_at_one_k_point_ev": 0.172}, "mean_of_all_stacks": {"electron_barrier_ev": 4.874, "hole_barrier_ev": 2.929, "percent_with_a_gap": 50.0}, "partly_crystallised": false, "strongest_bragg_peak_of_the_cations": 0.137, "mean_atom_of_the_channel_faces": {"bonds_to_insulator_anions": 2.25, "bonds_to_insulator_cations": 0.375, "bonds_along_the_face": 0.0, "share_with_under_four_bonds": 0.062}, "largest_force_left_ev_angstrom": 0.188, "quench_ps": 13.8, "structure_from_learned_potential": {"lattice_angstrom": [[12.012, 0.0, 0.0], [0.0, 12.012, 0.0], [0.0, 0.0, 33.89]], "sites_fractional": [["In", 0.0589, 0.0429, 0.4457], ["In", 0.2643, 0.2643, 0.4334], ["In", 0.0309, 0.5229, 0.4503], ["In", 0.2513, 0.766, 0.4308], ["In", 0.5506, 0.0309, 0.4394], ["In", 0.7606, 0.2717, 0.4315], ["In", 0.5273, 0.5189, 0.4387], ["In", 0.7333, 0.7078, 0.443], ["P", 0.124, 0.3874, 0.4004], ["As", 0.3921, 0.1262, 0.3974], ["P", 0.1366, 0.9047, 0.394], ["As", 0.3833, 0.6304, 0.3949], ["P", 0.6328, 0.3892, 0.3906], ["As", 0.8962, 0.1292, 0.4021], ["P", 0.6521, 0.8841, 0.3979], ["As", 0.8914, 0.6266, 0.3982], ["In", 0.0104, 0.2578, 0.3539], ["In", 0.261, 0.0136, 0.3504], ["In", 0.0104, 0.7619, 0.3549], ["In", 0.2483, 0.5043, 0.3535], ["In", 0.5105, 0.2575, 0.3522], ["In", 0.7593, 0.0084, 0.3531], ["In", 0.5177, 0.7657, 0.3548], ["In", 0.7595, 0.5146, 0.3514], ["P", 0.125, 0.125, 0.3101], ["As", 0.375, 0.375, 0.3101], ["P", 0.125, 0.625, 0.3101], ["As", 0.375, 0.875, 0.3101], ["P", 0.625, 0.125, 0.3101], ["As", 0.875, 0.375, 0.3101], ["P", 0.625, 0.625, 0.3101], ["As", 0.875, 0.875, 0.3101], ["In", 0.004, 0.0, 0.2658], ["In", 0.246, 0.25, 0.2658], ["In", 0.004, 0.5, 0.2658], ["In", 0.246, 0.75, 0.2658], ["In", 0.504, 0.0, 0.2658], ["In", 0.746, 0.25, 0.2658], ["In", 0.504, 0.5, 0.2658], ["In", 0.746, 0.75, 0.2658], ["P", 0.125, 0.375, 0.2215], ["As", 0.375, 0.125, 0.2215], ["P", 0.125, 0.875, 0.2215], ["As", 0.375, 0.625, 0.2215], ["P", 0.625, 0.375, 0.2215], ["As", 0.875, 0.125, 0.2215], ["P", 0.625, 0.875, 0.2215], ["As", 0.875, 0.625, 0.2215], ["In", 0.004, 0.25, 0.1772], ["In", 0.246, 0.0, 0.1772], ["In", 0.004, 0.75, 0.1772], ["In", 0.246, 0.5, 0.1772], ["In", 0.504, 0.25, 0.1772], ["In", 0.746, 0.0, 0.1772], ["In", 0.504, 0.75, 0.1772], ["In", 0.746, 0.5, 0.1772], ["P", 0.125, 0.125, 0.1329], ["As", 0.375, 0.375, 0.1329], ["P", 0.125, 0.625, 0.1329], ["As", 0.375, 0.875, 0.1329], ["P", 0.625, 0.125, 0.1329], ["As", 0.875, 0.375, 0.1329], ["P", 0.625, 0.625, 0.1329], ["As", 0.875, 0.875, 0.1329], ["In", 0.0114, 0.9951, 0.0881], ["In", 0.2478, 0.2382, 0.0865], ["In", 0.0148, 0.4887, 0.0886], ["In", 0.2509, 0.7495, 0.0875], ["In", 0.5007, 0.0004, 0.0891], ["In", 0.7496, 0.2464, 0.09], ["In", 0.5027, 0.504, 0.089], ["In", 0.7445, 0.7532, 0.091], ["P", 0.1262, 0.3572, 0.0405], ["As", 0.3756, 0.1097, 0.0394], ["P", 0.1432, 0.8844, 0.0413], ["As", 0.3834, 0.6262, 0.0383], ["P", 0.6286, 0.3758, 0.049], ["As", 0.8737, 0.1176, 0.0465], ["P", 0.6235, 0.8745, 0.0461], ["As", 0.8773, 0.6235, 0.052], ["In", 0.972, 0.2505, 0.9964], ["In", 0.3141, 0.9549, 0.9845], ["In", 0.0348, 0.7255, 0.0153], ["In", 0.2827, 0.456, 0.0028], ["In", 0.5106, 0.2519, 0.0036], ["In", 0.7227, 0.0169, 0.0023], ["In", 0.5654, 0.7136, 0.0023], ["In", 0.7554, 0.4938, 0.0073], ["O", 0.8889, 0.8798, 0.5232], ["O", 0.1869, 0.8714, 0.7482], ["Si", 0.0715, 0.1442, 0.8531], ["O", 0.6142, 0.021, 0.7424], ["Si", 0.4006, 0.0974, 0.5756], ["Si", 0.9858, 0.514, 0.9592], ["Si", 0.4776, 0.7507, 0.7383], ["O", 0.1283, 0.5484, 0.5011], ["Si", 0.739, 0.6778, 0.8059], ["O", 0.0669, 0.7558, 0.5307], ["O", 0.4106, 0.6906, 0.7036], ["Si", 0.7744, 0.4762, 0.4972], ["O", 0.6825, 0.5476, 0.47], ["Si", 0.546, 0.7977, 0.4886], ["O", 0.6717, 0.924, 0.8816], ["O", 0.0229, 0.293, 0.7406], ["Si", 0.7727, 0.2877, 0.7746], ["Si", 0.0181, 0.9098, 0.8761], ["Si", 0.3037, 0.1923, 0.8901], ["Si", 0.8993, 0.1018, 0.9119], ["O", 0.296, 0.8416, 0.5653], ["O", 0.0681, 0.1966, 0.8094], ["O", 0.628, 0.1737, 0.465], ["O", 0.0918, 0.4143, 0.7993], ["Si", 0.2968, 0.8811, 0.7756], ["Si", 0.758, 0.8826, 0.5317], ["Si", 0.394, 0.4033, 0.9274], ["O", 0.9284, 0.393, 0.6781], ["O", 0.7275, 0.8466, 0.5752], ["O", 0.6859, 0.3878, 0.7812], ["N", 0.6487, 0.1626, 0.9827], ["Si", 0.4792, 0.2387, 0.6829], ["Si", 0.7651, 0.6333, 0.9314], ["Si", 0.7744, 0.8868, 0.911], ["N", 0.8977, 0.9593, 0.8977], ["N", 0.382, 0.1488, 0.7017], ["Si", 0.6441, 0.2633, 0.5026], ["Si", 0.1746, 0.5261, 0.907], ["O", 0.6741, 0.5231, 0.6147], ["O", 0.6693, 0.5759, 0.8266], ["O", 0.4438, 0.2258, 0.5821], ["Si", 0.1415, 0.6522, 0.6563], ["O", 0.7701, 0.1396, 0.9131], ["O", 0.1767, 0.2585, 0.6779], ["N", 0.6094, 0.791, 0.7233], ["O", 0.8586, 0.8458, 0.6379], ["O", 0.2258, 0.9541, 0.6213], ["O", 0.2666, 0.592, 0.6575], ["O", 0.3217, 0.0009, 0.7971], ["O", 0.4102, 0.4407, 0.5868], ["O", 0.4846, 0.5998, 0.6399], ["Si", 0.4094, 0.2143, 0.7481], ["Si", 0.8695, 0.8488, 0.6861], ["O", 0.6457, 0.0522, 0.6012], ["O", 0.7765, 0.7493, 0.907], ["O", 0.2487, 0.807, 0.9635], ["N", 0.3864, 0.0914, 0.8669], ["Si", 0.9909, 0.7158, 0.8113], ["O", 0.9647, 0.1343, 0.9519], ["O", 0.8957, 0.6035, 0.9428], ["O", 0.0833, 0.0103, 0.8529], ["O", 0.4029, 0.6359, 0.8464], ["Si", 0.4067, 0.3623, 0.497], ["Si", 0.1592, 0.0307, 0.5909], ["O", 0.4688, 0.6605, 0.7737], ["Si", 0.2045, 0.7824, 0.9195], ["O", 0.8862, 0.3138, 0.7992], ["O", 0.4756, 0.7515, 0.5257], ["O", 0.8708, 0.6603, 0.8176], ["O", 0.0649, 0.965, 0.5648], ["O", 0.398, 0.3791, 0.4495], ["O", 0.8247, 0.7272, 0.6997], ["O", 0.8303, 0.6655, 0.5908], ["O", 0.0527, 0.3516, 0.6144], ["O", 0.9087, 0.4141, 0.9792], ["O", 0.7529, 0.5039, 0.5436], ["O", 0.095, 0.1181, 0.62], ["O", 0.2737, 0.2358, 0.7535], ["O", 0.7113, 0.171, 0.7884], ["O", 0.5632, 0.0061, 0.8191], ["Si", 0.1545, 0.3438, 0.5847], ["O", 0.6593, 0.2025, 0.5443], ["O", 0.0899, 0.626, 0.8171], ["Si", 0.558, 0.0515, 0.6381], ["Si", 0.6617, 0.1897, 0.9348], ["Si", 0.6308, 0.4289, 0.9007], ["O", 0.8087, 0.2729, 0.7283], ["N", 0.6883, 0.8037, 0.8122], ["Si", 0.373, 0.767, 0.8497], ["Si", 0.9286, 0.2851, 0.7064], ["N", 0.1397, 0.7468, 0.6208], ["O", 0.72, 0.5295, 0.9046], ["Si", 0.0802, 0.8025, 0.7295], ["O", 0.2598, 0.2919, 0.6075], ["Si", 0.7855, 0.5377, 0.5882], ["O", 0.5035, 0.2962, 0.7264], ["Si", 0.7736, 0.7728, 0.6115], ["Si", 0.6451, 0.925, 0.7103], ["O", 0.3605, 0.4769, 0.5149], ["Si", 0.1649, 0.5156, 0.8168], ["O", 0.7355, 0.6325, 0.7603], ["Si", 0.3898, 0.3241, 0.6086], ["O", 0.8935, 0.5207, 0.4845], ["Si", 0.4094, 0.5727, 0.8037], ["O", 0.1781, 0.1991, 0.8755], ["Si", 0.3794, 0.6655, 0.6588], ["O", 0.1023, 0.8668, 0.9105], ["Si", 0.251, 0.823, 0.6125], ["O", 0.5041, 0.4681, 0.9113], ["O", 0.8821, 0.4629, 0.6064], ["O", 0.6633, 0.326, 0.9294], ["O", 0.3558, 0.3164, 0.8924], ["O", 0.9576, 0.1724, 0.876], ["Si", 0.423, 0.0619, 0.8204], ["O", 0.2933, 0.7927, 0.8117], ["O", 0.1295, 0.2675, 0.5451], ["O", 0.0506, 0.5529, 0.6492], ["Si", 0.0908, 0.1542, 0.6663], ["Si", 0.0252, 0.8852, 0.5287], ["O", 0.075, 0.9345, 0.4888], ["Si", 0.2443, 0.1782, 0.7092], ["O", 0.0653, 0.4614, 0.9245], ["O", 0.6628, 0.7332, 0.6348], ["O", 0.1962, 0.4648, 0.5698], ["O", 0.7042, 0.0041, 0.5257], ["Si", 0.134, 0.6803, 0.4992], ["O", 0.0995, 0.7018, 0.4524], ["Si", 0.2182, 0.1858, 0.523], ["Si", 0.6254, 0.0767, 0.5551], ["Si", 0.4421, 0.0641, 0.9149], ["O", 0.3299, 0.1332, 0.9334], ["O", 0.9936, 0.8757, 0.702], ["O", 0.0061, 0.7634, 0.7669], ["Si", 0.6217, 0.4547, 0.816], ["Si", 0.6166, 0.6084, 0.6454], ["O", 0.3639, 0.7827, 0.6355], ["O", 0.4434, 0.9549, 0.9418], ["O", 0.5532, 0.7082, 0.4527], ["O", 0.3307, 0.6356, 0.5647], ["Si", 0.9802, 0.4447, 0.6382], ["O", 0.1557, 0.6576, 0.9124], ["O", 0.4099, 0.8625, 0.7501], ["O", 0.6331, 0.3815, 0.856], ["O", 0.4897, 0.4649, 0.8048], ["N", 0.2616, 0.0911, 0.5588], ["O", 0.122, 0.701, 0.7018], ["O", 0.1721, 0.155, 0.4777], ["O", 0.4373, 0.3328, 0.6525], ["O", 0.655, 0.5878, 0.6906], ["O", 0.1947, 0.4872, 0.8625], ["O", 0.5534, 0.1388, 0.9117], ["N", 0.6862, 0.6276, 0.9732], ["Si", 0.604, 0.0942, 0.7816], ["O", 0.6867, 0.8046, 0.4991], ["O", 0.9628, 0.1801, 0.6782], ["O", 0.7785, 0.937, 0.703], ["Si", 0.7079, 0.6848, 0.7187], ["O", 0.4943, 0.053, 0.544], ["O", 0.7495, 0.9129, 0.9562], ["Si", 0.3207, 0.5049, 0.5599], ["O", 0.5761, 0.17, 0.6607], ["O", 0.4838, 0.8424, 0.8509], ["O", 0.3294, 0.2562, 0.5084], ["O", 0.3045, 0.798, 0.8885], ["Si", 0.6134, 0.8776, 0.8415], ["O", 0.2674, 0.732, 0.4979], ["O", 0.4341, 0.0395, 0.6177], ["O", 0.0032, 0.813, 0.8439], ["O", 0.2823, 0.5331, 0.7931], ["O", 0.1555, 0.0756, 0.7], ["Si", 0.3461, 0.7454, 0.5385], ["O", 0.5355, 0.3445, 0.507], ["N", 0.4017, 0.3572, 0.9738], ["O", 0.2866, 0.4932, 0.9323], ["O", 0.4906, 0.9131, 0.4766], ["N", 0.7552, 0.3383, 0.4882], ["O", 0.5815, 0.9538, 0.6691], ["Si", 0.0187, 0.3066, 0.7881], ["O", 0.075, 0.5781, 0.9876], ["N", 0.4753, 0.1581, 0.7872]]}, "structure_after_r2scan": {"lattice_angstrom": [[12.012, 0.0, 0.0], [0.0, 12.012, 0.0], [0.0, 0.0, 33.89]], "sites_fractional": [["In", 0.0427, 0.0341, 0.4453], ["In", 0.2541, 0.2529, 0.4367], ["In", 0.0219, 0.5109, 0.4508], ["In", 0.2458, 0.7603, 0.4339], ["In", 0.5326, 0.0128, 0.4429], ["In", 0.742, 0.2554, 0.4359], ["In", 0.5161, 0.5013, 0.4408], ["In", 0.7166, 0.6933, 0.4457], ["P", 0.1212, 0.3795, 0.4009], ["As", 0.3844, 0.1188, 0.3994], ["P", 0.1316, 0.8982, 0.3953], ["As", 0.3766, 0.6231, 0.3972], ["P", 0.626, 0.3793, 0.3921], ["As", 0.8832, 0.1241, 0.4025], ["P", 0.6433, 0.8735, 0.4005], ["As", 0.8824, 0.6227, 0.4012], ["In", 0.004, 0.2521, 0.3549], ["In", 0.2553, 0.0082, 0.3512], ["In", 0.004, 0.7559, 0.3564], ["In", 0.2444, 0.5002, 0.3542], ["In", 0.503, 0.2496, 0.3531], ["In", 0.7506, 0.9998, 0.3545], ["In", 0.5092, 0.7571, 0.3558], ["In", 0.7541, 0.5082, 0.3533], ["P", 0.125, 0.125, 0.3101], ["As", 0.375, 0.375, 0.3101], ["P", 0.125, 0.625, 0.3101], ["As", 0.375, 0.875, 0.3101], ["P", 0.625, 0.125, 0.3101], ["As", 0.875, 0.375, 0.3101], ["P", 0.625, 0.625, 0.3101], ["As", 0.875, 0.875, 0.3101], ["In", 0.004, 0.0, 0.2658], ["In", 0.246, 0.25, 0.2658], ["In", 0.004, 0.5, 0.2658], ["In", 0.246, 0.75, 0.2658], ["In", 0.504, 0.0, 0.2658], ["In", 0.746, 0.25, 0.2658], ["In", 0.504, 0.5, 0.2658], ["In", 0.746, 0.75, 0.2658], ["P", 0.125, 0.375, 0.2215], ["As", 0.375, 0.125, 0.2215], ["P", 0.125, 0.875, 0.2215], ["As", 0.375, 0.625, 0.2215], ["P", 0.625, 0.375, 0.2215], ["As", 0.875, 0.125, 0.2215], ["P", 0.625, 0.875, 0.2215], ["As", 0.875, 0.625, 0.2215], ["In", 0.004, 0.25, 0.1772], ["In", 0.246, 0.0, 0.1772], ["In", 0.004, 0.75, 0.1772], ["In", 0.246, 0.5, 0.1772], ["In", 0.504, 0.25, 0.1772], ["In", 0.746, 0.0, 0.1772], ["In", 0.504, 0.75, 0.1772], ["In", 0.746, 0.5, 0.1772], ["P", 0.125, 0.125, 0.1329], ["As", 0.375, 0.375, 0.1329], ["P", 0.125, 0.625, 0.1329], ["As", 0.375, 0.875, 0.1329], ["P", 0.625, 0.125, 0.1329], ["As", 0.875, 0.375, 0.1329], ["P", 0.625, 0.625, 0.1329], ["As", 0.875, 0.875, 0.1329], ["In", 0.0124, 0.9953, 0.0895], ["In", 0.2467, 0.2388, 0.0858], ["In", 0.0106, 0.4926, 0.0869], ["In", 0.26, 0.737, 0.0875], ["In", 0.4949, 0.0059, 0.0893], ["In", 0.7473, 0.2476, 0.0905], ["In", 0.4963, 0.5096, 0.0878], ["In", 0.7491, 0.7476, 0.0906], ["P", 0.1144, 0.3509, 0.0407], ["As", 0.3634, 0.102, 0.0395], ["P", 0.1406, 0.8737, 0.0449], ["As", 0.3818, 0.6269, 0.0347], ["P", 0.6204, 0.3723, 0.0507], ["As", 0.8678, 0.1082, 0.0489], ["P", 0.6221, 0.8729, 0.0497], ["As", 0.8823, 0.6316, 0.0468], ["In", 0.9493, 0.2367, 0.9957], ["In", 0.2793, 0.929, 0.9885], ["In", 0.0524, 0.7195, 0.0054], ["In", 0.2737, 0.4504, 0.0054], ["In", 0.5026, 0.2437, 0.0067], ["In", 0.7192, 0.0083, 0.0035], ["In", 0.6, 0.7537, 0.9906], ["In", 0.7445, 0.4948, 0.0109], ["O", 0.8639, 0.8727, 0.5203], ["O", 0.145, 0.8474, 0.7532], ["Si", 0.0386, 0.1164, 0.8552], ["O", 0.5674, 0.9912, 0.7438], ["Si", 0.3675, 0.082, 0.5771], ["Si", 0.9652, 0.491, 0.9582], ["Si", 0.436, 0.7203, 0.7401], ["O", 0.1098, 0.5412, 0.503], ["Si", 0.6983, 0.6441, 0.8054], ["O", 0.0417, 0.7467, 0.5294], ["O", 0.3695, 0.6558, 0.7065], ["Si", 0.7639, 0.4531, 0.4983], ["O", 0.6774, 0.5294, 0.4705], ["Si", 0.5247, 0.7773, 0.4917], ["O", 0.6315, 0.8927, 0.8827], ["O", 0.9857, 0.2596, 0.7431], ["Si", 0.7342, 0.2592, 0.7748], ["Si", 0.9738, 0.8802, 0.8733], ["Si", 0.2737, 0.1553, 0.8944], ["Si", 0.8617, 0.0754, 0.913], ["O", 0.2764, 0.8294, 0.5697], ["O", 0.0355, 0.1768, 0.8132], ["O", 0.6038, 0.1577, 0.4686], ["O", 0.046, 0.3926, 0.7999], ["Si", 0.257, 0.8522, 0.7793], ["Si", 0.7355, 0.8685, 0.5327], ["Si", 0.3681, 0.375, 0.9295], ["O", 0.9047, 0.3731, 0.6822], ["O", 0.7185, 0.833, 0.577], ["O", 0.6464, 0.3586, 0.7814], ["N", 0.6439, 0.1532, 0.9862], ["Si", 0.4423, 0.2105, 0.6857], ["Si", 0.7454, 0.6045, 0.9287], ["Si", 0.7378, 0.8583, 0.9102], ["N", 0.8594, 0.9328, 0.899], ["N", 0.3431, 0.1213, 0.7038], ["Si", 0.6201, 0.2444, 0.5071], ["Si", 0.1481, 0.4891, 0.9066], ["O", 0.6324, 0.5156, 0.6094], ["O", 0.6273, 0.5455, 0.8275], ["O", 0.4096, 0.21, 0.5851], ["Si", 0.1056, 0.6372, 0.6542], ["O", 0.7317, 0.1105, 0.9114], ["O", 0.14, 0.2365, 0.6803], ["N", 0.5672, 0.7622, 0.7247], ["O", 0.8312, 0.8249, 0.6429], ["O", 0.1886, 0.9414, 0.6224], ["O", 0.2297, 0.5729, 0.6559], ["O", 0.2859, 0.9692, 0.8023], ["O", 0.3786, 0.4253, 0.5926], ["O", 0.4486, 0.5969, 0.6387], ["Si", 0.3703, 0.1831, 0.7507], ["Si", 0.8309, 0.8253, 0.6909], ["O", 0.6099, 0.0251, 0.6034], ["O", 0.7507, 0.723, 0.9053], ["O", 0.184, 0.7759, 0.9636], ["N", 0.3609, 0.0568, 0.8719], ["Si", 0.95, 0.6805, 0.8117], ["O", 0.9139, 0.1047, 0.9559], ["O", 0.877, 0.5741, 0.9372], ["O", 0.0397, 0.9824, 0.8519], ["O", 0.3626, 0.6044, 0.8486], ["Si", 0.3874, 0.3509, 0.5012], ["Si", 0.1261, 0.0181, 0.5913], ["O", 0.4298, 0.632, 0.7765], ["Si", 0.1619, 0.7476, 0.9171], ["O", 0.8462, 0.2817, 0.8009], ["O", 0.4564, 0.7389, 0.5304], ["O", 0.8305, 0.6219, 0.8157], ["O", 0.033, 0.9543, 0.5644], ["O", 0.386, 0.371, 0.4537], ["O", 0.7861, 0.7033, 0.7038], ["O", 0.8069, 0.6453, 0.5953], ["O", 0.0176, 0.3409, 0.6143], ["O", 0.8869, 0.3988, 0.9817], ["O", 0.7454, 0.4918, 0.5437], ["O", 0.0601, 0.1049, 0.6201], ["O", 0.2346, 0.2045, 0.7562], ["O", 0.6729, 0.1415, 0.7881], ["O", 0.5291, 0.9755, 0.8206], ["Si", 0.1234, 0.333, 0.5864], ["O", 0.633, 0.1818, 0.5488], ["O", 0.0502, 0.5973, 0.8249], ["Si", 0.5207, 0.0263, 0.6398], ["Si", 0.6335, 0.166, 0.9373], ["Si", 0.5993, 0.4021, 0.8999], ["O", 0.7728, 0.2494, 0.7288], ["N", 0.6534, 0.7716, 0.8132], ["Si", 0.3361, 0.7362, 0.852], ["Si", 0.8943, 0.2612, 0.7077], ["N", 0.106, 0.7308, 0.619], ["O", 0.6907, 0.5005, 0.9046], ["Si", 0.0446, 0.7755, 0.7314], ["O", 0.2247, 0.278, 0.6107], ["Si", 0.7557, 0.5209, 0.5897], ["O", 0.4674, 0.2634, 0.7301], ["Si", 0.7509, 0.7554, 0.6138], ["Si", 0.6019, 0.8964, 0.7116], ["O", 0.3383, 0.4625, 0.5198], ["Si", 0.125, 0.4872, 0.8186], ["O", 0.6865, 0.5977, 0.76], ["Si", 0.3554, 0.3066, 0.6124], ["O", 0.8863, 0.4728, 0.4827], ["Si", 0.3687, 0.543, 0.8053], ["O", 0.1489, 0.1591, 0.8788], ["Si", 0.3401, 0.649, 0.6603], ["O", 0.0602, 0.828, 0.9051], ["Si", 0.2158, 0.8099, 0.6149], ["O", 0.4727, 0.4414, 0.9101], ["O", 0.8347, 0.4392, 0.6139], ["O", 0.6282, 0.2996, 0.929], ["O", 0.326, 0.2784, 0.8984], ["O", 0.9292, 0.148, 0.8804], ["Si", 0.3897, 0.0297, 0.824], ["O", 0.2523, 0.7633, 0.8154], ["O", 0.1035, 0.2584, 0.546], ["O", 0.0105, 0.5399, 0.6498], ["Si", 0.0545, 0.1334, 0.6669], ["Si", 1.0, 0.8756, 0.5273], ["O", 0.0552, 0.9257, 0.4886], ["Si", 0.2057, 0.1523, 0.7109], ["O", 0.0418, 0.4241, 0.9262], ["O", 0.6342, 0.7211, 0.6346], ["O", 0.1684, 0.4537, 0.5727], ["O", 0.6695, 0.9841, 0.5275], ["Si", 0.1173, 0.6728, 0.4999], ["O", 0.0924, 0.6927, 0.4524], ["Si", 0.1917, 0.1763, 0.5241], ["Si", 0.5931, 0.0567, 0.5576], ["Si", 0.4106, 0.0275, 0.9203], ["O", 0.2937, 0.0921, 0.9377], ["O", 0.9515, 0.8538, 0.7093], ["O", 0.9772, 0.7155, 0.7669], ["Si", 0.5812, 0.4241, 0.8161], ["Si", 0.5808, 0.5974, 0.6426], ["O", 0.3213, 0.7733, 0.643], ["O", 0.4106, 0.9172, 0.9477], ["O", 0.5354, 0.6838, 0.4575], ["O", 0.3073, 0.6225, 0.5681], ["Si", 0.9447, 0.4277, 0.6408], ["O", 0.124, 0.6207, 0.9093], ["O", 0.3674, 0.8311, 0.7529], ["O", 0.5992, 0.3507, 0.8558], ["O", 0.4479, 0.4337, 0.8066], ["N", 0.23, 0.0789, 0.5598], ["O", 0.0913, 0.6868, 0.7002], ["O", 0.1483, 0.1477, 0.4786], ["O", 0.4016, 0.3081, 0.6566], ["O", 0.6199, 0.5656, 0.6871], ["O", 0.1639, 0.4461, 0.8624], ["O", 0.5185, 0.1054, 0.9227], ["N", 0.6747, 0.6124, 0.9719], ["Si", 0.5645, 0.0654, 0.7826], ["O", 0.6649, 0.7864, 0.5018], ["O", 0.9259, 0.1581, 0.6786], ["O", 0.7356, 0.911, 0.7063], ["Si", 0.6665, 0.6566, 0.7188], ["O", 0.4619, 0.0398, 0.5452], ["O", 0.7029, 0.881, 0.9568], ["Si", 0.2943, 0.4919, 0.5641], ["O", 0.5401, 0.1427, 0.6637], ["O", 0.4473, 0.8114, 0.8518], ["O", 0.3051, 0.2449, 0.5093], ["O", 0.2744, 0.7693, 0.8926], ["Si", 0.5767, 0.8456, 0.8416], ["O", 0.2503, 0.7238, 0.5015], ["O", 0.3979, 0.0205, 0.6187], ["O", 0.9476, 0.7884, 0.8405], ["O", 0.2405, 0.508, 0.7941], ["O", 0.1162, 0.0516, 0.7003], ["Si", 0.326, 0.7334, 0.5428], ["O", 0.5136, 0.3274, 0.5132], ["N", 0.385, 0.341, 0.977], ["O", 0.2601, 0.4637, 0.9326], ["O", 0.466, 0.8887, 0.4764], ["N", 0.732, 0.3167, 0.4929], ["O", 0.54, 0.9266, 0.6703], ["Si", 0.979, 0.2799, 0.79], ["O", 0.0553, 0.5574, 0.9851], ["N", 0.4359, 0.1274, 0.7904]]}, "definitions": "The barrier for holes is the channel's valence edge less the insulator's, and that for electrons is the insulator's conduction edge less the channel's. By our own rule, the glass's valence edge passes over one filled level for every 20 anions, which in oxides usually puts it 0.2 to 0.7 eV under the highest, and with nitrogen can put it further. Its conduction edge passes over up to as many empty levels that are spread over fewer than ten atoms.", "run_times": ["r²SCAN and HSE06 on the channel's crystal in our DFT code (8 atoms): 118 s on 16 vCPUs (AMD EPYC).", "melt, quench and vibrations of the glass with PET-MAD, 6 runs (119 atoms): 1,652 to 2,579 s each on 4 vCPUs (AMD EPYC).", "r²SCAN relaxation of the glass in our DFT code, 6 runs (119 atoms): 101 to 241 s each on 16 vCPUs (AMD EPYC, Intel Xeon).", "levels of the glass in our DFT code, once with HSE06 and twice with dielectric-dependent PBE0, 6 runs (119 atoms): 208 to 285 s each on 16 vCPUs (AMD EPYC).", "melt and quench of the insulator on the channel with PET-MAD, 10 runs (268 atoms): 593 to 1,641 s each on 16 vCPUs (AMD EPYC, Intel Xeon).", "r²SCAN relaxation of the stack in our DFT code, 10 runs (268 atoms): 239 to 517 s each on 16 vCPUs (AMD EPYC, Intel Xeon)."]}